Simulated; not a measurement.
{"formula": "Ba2Ca2BiPO", "space_group": "I4mm", "property": "band gap", "method": {"name": "HSE06, without phonons or spin–orbit coupling, but for the values that name the coupling", "program": "dft", "known_error": "In our tests on 56 compounds of Tl, Pb or Bi, HSE06 without spin–orbit coupling missed the measured gap by 0.5 eV on average, and was usually too wide."}, "notes": ["The change that spin–orbit coupling makes to the gap is from HSE06 made self-consistent with it.", "The gap with the coupling is the one to compare with measurement.", "In our tests on 16 gaps under 4 eV, HSE06 with the coupling was 0.2 eV narrower than measured on average, and it can be 1 eV narrower in an ionic crystal.", "Coordinates of k are in the reciprocal axes of the conventional cell.", "The remaining notes are on the crystal's structure and ground state.", "The ground state's two gaps alone don't show whether spin–orbit coupling has inverted the bands."], "caution": "Some of these results are doubtful; see the notes after them.", "values": {"band_gap_eV": 0.87, "gap_type": "direct", "valence_top_at": "zone-boundary point k = (0, 0, 1)", "conduction_bottom_at": "zone-boundary point k = (0, 0, 1)", "least_direct_gap_eV": 0.87, "band_gap_with_spin_orbit_eV": 0.36, "least_direct_gap_with_spin_orbit_eV": 0.36}, "structure": {"cell": {"a": 4.769, "c": 17.398}, "sites": [["Ba", "2a", 0, 0, 0], ["Ba", "2a", 0, 0, 0.3401], ["Ca", "4b", 0, 0.5, 0.1563], ["Bi", "2a", 0, 0, 0.7905], ["P", "2a", 0, 0, 0.5407], ["O", "2a", 0, 0, 0.1526]], "relaxed_in": "r²SCAN+rVV10", "starting_structure": "a calculated one from the Open Quantum Materials Database"}, "ground_state": {"method": "r²SCAN+rVV10", "program": "dft", "energy_above_hull_meV_per_atom": 21, "band_gap_eV": 0.6, "band_gap_with_spin_orbit_eV": 0.16, "magnetic_order": "none"}, "notes_on_the_results": {"notes": ["In so narrow a gap the coupling may have inverted the bands, which this calculation doesn't check."]}, "run_times": {"this_property": ["HSE06 single point (7 atoms, 72 k-points): 21 s on 16 vCPUs (AMD EPYC).", "HSE06+SOC single point (7 atoms, 72 k-points): 2.2 min on 16 vCPUs (AMD EPYC).", "HSE06+SOC single point with band energies, 2 runs (7 atoms, 72 k-points, bands at 3 k-points): 3.4 to 3.8 min each on 16 vCPUs (AMD EPYC).", "Together these used 2.6 vCPU-hours."]}}